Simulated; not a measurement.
{"formula": "Cs3SnGe2Br9", "space_group": "P-3m1", "property": "Bader charges", "method": {"name": "r²SCAN+rVV10, with Bader's analysis of the density", "program": "our DFT code", "known_error": "In our tests on over 100 crystals, our DFT code's and VASP's mean charges of an element differed by 0.01 e in the median, and by about 0.3 e at most, in perchlorates, where our DFT code's match a calculation with all the electrons."}, "notes": ["A Bader charge is not an oxidation state: in a salt it's usually smaller, and in an alloy it also counts how the atoms share the space.", "Our own script averages the atoms' charges, and gives any maximum of the density on a bond between two like atoms of a non-metal or metalloid to those atoms.", "The values leave out spin–orbit coupling.", "The remaining notes are on the crystal's structure and ground state.", "With spin–orbit coupling a gap in r²SCAN+rVV10 is usually too narrow, so it needn't be nearer the real one than the gap without."], "caution": "The crystal's structure or ground state is in some doubt; see the notes after the results.", "values": {"mean_charges_e": {"Cs": 0.87, "Sn": 1.19, "Ge": 0.99, "Br": -0.64}, "mean_basin_volumes_Å3": {"Cs": 40.5, "Sn": 21.5, "Ge": 16.9, "Br": 38.3}}, "structure": {"cell": {"a": 7.894, "c": 9.674}, "sites": [["Cs", "1a", 0, 0, 0], ["Cs", "2d", "1/3", "2/3", 0.33], ["Sn", "1b", 0, 0, 0.5], ["Ge", "2d", "1/3", "2/3", 0.8399], ["Br", "3e", 0.5, 0, 0], ["Br", "6i", 0.1713, 0.8287, 0.673]], "relaxed_in": "r²SCAN+rVV10", "starting_structure": "a calculated one from the Alexandria database"}, "ground_state": {"method": "r²SCAN+rVV10", "program": "our DFT code", "energy_above_hull_meV_per_atom": 16, "magnetic_order": "none"}, "notes_on_the_results": {"notes": ["The remaining notes are on the crystal's structure and ground state.", "At its size, the gap in r²SCAN+rVV10 is typically 20 to 40% too narrow, by our tests, and can be under half the real one."]}, "run_times": {"this_property": ["Our DFT code, r²SCAN+rVV10 single point with Bader charges (15 atoms, 100 k-points): 51 s on 4 vCPUs (Intel Xeon)."]}}